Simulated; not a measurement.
{"formula": "Cu2PdTe6", "space_group": "P-31m", "property": "Bader charges", "method": {"name": "r²SCAN+rVV10, with Bader's analysis of the density", "program": "our DFT code", "known_error": "In our tests on over 100 crystals, our DFT code's and VASP's mean charges of an element differed by 0.01 e in the median, and by about 0.3 e at most, in perchlorates, where our DFT code's match a calculation with all the electrons."}, "notes": ["A Bader charge is not an oxidation state: in a salt it's usually smaller, and in an alloy it also counts how the atoms share the space.", "Our own script averages the atoms' charges, and gives any maximum of the density on a bond between two like atoms of a non-metal or metalloid to those atoms.", "Electrons between the atoms, as in an electride, count as an atom's unless the density has a maximum there.", "The values leave out spin–orbit coupling."], "values": {"mean_charges_e": {"Cu": 0.19, "Pd": -0.18, "Te": -0.03}, "mean_basin_volumes_Å3": {"Cu": 13.6, "Pd": 18.0, "Te": 28.0}}, "structure": {"cell": {"a": 6.927, "c": 5.125}, "sites": [["Cu", "2c", "1/3", "2/3", 0], ["Pd", "1a", 0, 0, 0], ["Te", "6k", 0.3338, 0, 0.2709]], "relaxed_in": "r²SCAN+rVV10", "starting_structure": "a calculated one from the Alexandria database"}, "ground_state": {"method": "r²SCAN+rVV10", "program": "our DFT code", "energy_above_hull_meV_per_atom": 21, "magnetic_order": "none"}, "run_times": {"this_property": ["Our DFT code, r²SCAN+rVV10 single point with Bader charges (9 atoms, 490 k-points): 41 s on 4 vCPUs (AMD EPYC)."]}}